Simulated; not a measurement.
{"formula": "Li2AgBi3Se6", "space_group": "C2/m", "property": "Bader charges", "method": {"name": "r²SCAN, with Bader's analysis of the density", "program": "our DFT code", "known_error": "In our tests on over 100 crystals, our DFT code's and VASP's mean charges of an element differed by 0.01 e in the median, and by about 0.3 e at most, in perchlorates, where our DFT code's match a calculation with all the electrons."}, "notes": ["Sites are numbered by element in the order of the structure's list, and are given only where an element's atoms differ by 0.05 e or more.", "A Bader charge is not an oxidation state: in a salt it's usually smaller, and in an alloy it also counts how the atoms share the space.", "Our own script averages the atoms' charges, and gives any maximum of the density on a bond between two like atoms of a non-metal or metalloid to those atoms.", "The values leave out spin–orbit coupling.", "The remaining notes are on the crystal's structure and ground state.", "r²SCAN puts Cu's and Ag's filled d levels too high, so such a compound's gap is typically 0.6 to 1.1 eV too narrow, and can close.", "With spin–orbit coupling a gap in r²SCAN is usually too narrow, so it needn't be nearer the real one than the gap without."], "structure": {"cell": {"a": 17.895, "b": 4.133, "c": 8.149, "beta": 102.08}, "sites": [["Li", "4i", 0.3341, 0, 0.6678], ["Ag", "2a", 0, 0, 0], ["Bi", "2c", 0, 0, 0.5], ["Bi", "4i", 0.3326, 0, 0.1662], ["Se", "4i", 0.1673, 0, 0.0952], ["Se", "4i", 0.169, 0, 0.5792], ["Se", "4i", 0.4951, 0, 0.7562]], "relaxed_in": "r²SCAN", "starting_structure": "a calculated one from the Alexandria database"}, "values": {"mean_charges_e": {"Li": 0.91, "Ag": 0.41, "Bi": 1.16, "Se": -0.95}, "charges_of_unlike_sites_e": {"Se1": -0.95, "Se2": -1.03, "Se3": -0.87}, "mean_basin_volumes_Å3": {"Li": 4.2, "Ag": 20.0, "Bi": 23.4, "Se": 32.7}}, "ground_state": {"method": "r²SCAN", "program": "our DFT code", "energy_above_hull_meV_per_atom": 0, "magnetic_order": "none"}, "run_times": {"this_property": ["Our DFT code, r²SCAN single point with Bader charges (12 atoms, 150 k-points): 55 s on 4 vCPUs (Intel Xeon)."]}}